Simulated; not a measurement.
{"formula": "PbTcO4Cl", "space_group": "Pmn2_1", "property": "electric field gradients and quadrupole couplings", "method": {"name": "r²SCAN", "program": "dft", "known_error": "In our tests on 74 crystals, 83 quadrupole couplings of various elements lay typically 10% from the measured ones, and within 25% four times in five, though small ones can be far off."}, "notes": ["The gradients are for atoms at rest. Vzz is the tensor's principal value of largest size. A coupling is the size of eQVzz/h, for the isotope's tabulated quadrupole moment Q (Stone, IAEA, INDC(NDS)-0833, 2021). A site's number counts its element's sites in the structure's order.", "Spin–orbit coupling is left out, which can move the gradients at and beside Pb. In our tests it moved some heavy elements' by next to nothing, and Bi's in Bi₂Se₃ by over half.", "We haven't compared a gradient at Pb with measurement, so the known error doesn't cover it.", "The remaining notes are on the crystal's structure and ground state.", "The gap in r²SCAN is typically 20 to 30% too narrow, by our tests."], "caution": "Some of these results are doubtful; see the notes after them.", "structure": {"cell": {"a": 5.666, "b": 9.381, "c": 4.554}, "sites": [["Pb", "2a", 0, 0.1781, 0], ["Tc", "2a", 0, 0.6291, 0.0085], ["O", "2a", 0, 0.4558, 0.8907], ["O", "2a", 0, 0.628, 0.3803], ["O", "4b", 0.2489, 0.2816, 0.3973], ["Cl", "2a", 0, 0.9639, 0.4367]], "relaxed_in": "r²SCAN", "starting_structure": "a guess, made by putting other elements into another crystal's structure, and relaxing or resizing it with learned potentials"}, "values": {"sites": {"Pb": {"Vzz_1e21_V_per_m2": -8.77, "asymmetry": 0.87}, "Tc": {"Vzz_1e21_V_per_m2": 5.41, "asymmetry": 0.37, "isotope": "99Tc", "quadrupole_coupling_size_MHz": 16.9, "highest_NQR_line_MHz": 2.78}, "O1": {"Vzz_1e21_V_per_m2": 4.18, "asymmetry": 0.32, "isotope": "17O", "quadrupole_coupling_size_MHz": 2.59, "highest_NQR_line_MHz": 0.762}, "O2": {"Vzz_1e21_V_per_m2": 3.46, "asymmetry": 0.25, "isotope": "17O", "quadrupole_coupling_size_MHz": 2.14, "highest_NQR_line_MHz": 0.635}, "O3": {"Vzz_1e21_V_per_m2": 4.87, "asymmetry": 0.12, "isotope": "17O", "quadrupole_coupling_size_MHz": 3.02, "highest_NQR_line_MHz": 0.903}, "Cl": {"Vzz_1e21_V_per_m2": -3.88, "asymmetry": 0.87, "Vzz_axis": "at 87° to its shortest bond (to Pb)", "isotope": "35Cl", "quadrupole_coupling_size_MHz": 7.67, "highest_NQR_line_MHz": 4.29}}}, "ground_state": {"method": "r²SCAN", "program": "dft", "energy_above_hull_meV_per_atom": 0, "magnetic_order": "none"}, "notes_on_the_results": {"notes": ["By Löwdin's projections, Cl's p orbital along the axis of Vzz holds 1.88 electrons, and the two across it 1.80 each on average. These counts move charge from anions to cations, so they compare only between sites with like neighbours, and to about 0.03 electron. In our tests an imbalance of under 0.2 electron followed the gradient poorly.", "Where the asymmetry is near 1, Vzz's sign and axis say little."]}, "run_times": {"this_property": ["r²SCAN single point with electric field gradients (14 atoms, 150 k-points): 39 s on 4 vCPUs (Intel Xeon).", "r²SCAN single point (14 atoms, 150 k-points): 53 s on 4 vCPUs (Intel Xeon).", "Together these used 6.1 vCPU-minutes."]}}